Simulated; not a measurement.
{"material": "amorphous SiO₂/largely crystalline HfO₂ with an oxide layer of 75% P and 25% Zr", "family": "dipole layers between amorphous silica and largely crystalline hafnia", "design": {"dopant": "Zr", "codopant": "P", "share": 75}, "added_cations_1e14_per_cm2": {"P": 5.44, "Zr": 1.81}, "method": "Learned potentials made this structure. NEP89 quenched the two films, and PET-MAD relaxed them, and then, with every mass set to 25 u, melted the middle of the stack at 5000 K, held it at 3200 K for 4.5 ps, cooled it to 1400 K in 9 ps and then to 100 K, and relaxed it. r²SCAN at 500 eV (PAW, Γ point, dipole correction) then relaxed it for up to 12 steps, towards 0.12 eV/Å. Atoms tagged 0 stayed where the potentials put them, and those tagged 2 moved as one body. The undoped stacks' and crystalline oxides' values were calculated beforehand in the DFT code, with the same PAW files. A threshold shift is the vacuum step of a blank, which is the same stack with a layer of HfO₂, less this stack's. In trials with P alone, no chain of bonds joined the silica to the hafnia in 3 of 16 cells. The shift of such a cell is that of two separate faces with the oxide between them, and not of a bonded gate stack.", "check_against_measurements": "This method missed its check: for six elements, differences between mean shifts were 0.32 V off, where 0.25 was allowed and predicting no change gives 0.44. That supports a large change's direction, and not its size. The other quantities are unchecked. No measured shift was compared for P. No measured shift was compared for Zr.", "limits": "There is no silicon channel, gate metal or fixed charge, and the layer was put at the interface by hand. The potentials have no explicit long-range electrostatics. PET-MAD's energies favour large dipoles more than r²SCAN's do, so it probably exaggerates differences between layers. The slab's free faces can set its gap. The melt's height is fixed by an assumed volume for each oxide, which the added thickness mostly repeats.", "note": "This is one small glass. Its step scatters from glass to glass by 0.6 to 1.2 V, depending on the layer, so only the mean of many is a prediction. A state's shares are as the DFT code divides it among the atoms, and another division would give other shares.", "zero_of_the_shifts": "The blank only adds HfO₂ to HfO₂, which should shift nothing, yet its vacuum step lies 0.26 ± 0.05 V from that of the stack with no layer, for an unknown cause. So the zero of these shifts is unsure by about that much, and those from the blank were mostly more negative than the measured ones.", "threshold_shift_of_all_cells_V": {"mean": -0.471, "standard_error": 0.108, "cells": 128, "mean_from_the_stack_with_no_layer": -0.206}, "r2SCAN": {"vacuum_step_hafnia_less_silica_eV": -0.467, "slab_gap_eV": 3.937, "highest_filled_state_shares": {"O": 0.94, "Si": 0.0, "Hf": 0.04, "Zr": 0.01, "P": 0.0}, "lowest_empty_state_shares": {"O": 0.42, "Si": 0.0, "Hf": 0.58, "Zr": 0.0, "P": 0.0}, "threshold_shift_V": -1.208, "largest_force_left_eV_per_angstrom": 0.154, "dopants": {"P": {"effective_coordination_number": 3.92, "oxygen_bond_angstrom": 1.532, "share_of_its_oxygens_on_Si": 0.33, "share_of_its_oxygens_on_Hf": 0.5}, "Zr": {"effective_coordination_number": 5.05, "oxygen_bond_angstrom": 2.057, "share_of_its_oxygens_on_Si": 0.0, "share_of_its_oxygens_on_Hf": 0.73}}, "Si_O_Si_bridges": 44, "oxygens_on_one_Si": 8, "O_O_bonds": 0}, "structure_from_the_learned_potentials": {"cell_angstrom": [10.5, 10.5, 30.0], "elements": "O O O Si O O O Si Si Si O O O O Si O O O O O O O O O O Si Si O O O Si Si O Si O O Si O O O Si Si Si O Si O O Si O O O O O O O O Si O Si O O Si Si O Si O Si Si O Si O O O Hf O O Hf O O Hf O O O Hf O O Hf Hf Hf O O Hf Hf O O O Hf Hf O O O O O O O Hf O Hf Hf Hf O O O O O O O Hf O O Hf O O Hf O Hf O O O Hf Hf O Hf O O O O O O O O Hf Hf O Zr O P O O O O O O P O O O O O O Zr O P O O O P O P P O", "tags": "100111011010110110000010100110101110001000001010011100100010110000110111221221111112122221112211212222122111121212221111221121111111212112222121111111111111111111111111111", "positions_angstrom": [[8.228, 1.093, 10.871], [8.244, 7.063, 5.196], [1.873, 1.411, 7.015], [4.441, 4.104, 13.946], [1.062, 3.044, 13.317], [2.753, 6.019, 9.991], [1.326, 9.439, 7.284], [6.596, 5.888, 10.977], [0.12, 3.062, 9.41], [7.905, 9.722, 8.492], [5.681, 1.571, 10.944], [9.821, 8.393, 6.474], [7.387, 4.912, 12.062], [1.844, 4.969, 11.849], [4.308, 3.884, 6.405], [0.024, 2.257, 10.808], [4.002, 5.274, 12.941], [9.495, 9.501, 8.821], [7.973, 9.884, 5.281], [5.726, 4.216, 5.681], [7.394, 2.097, 5.548], [3.8, 10.243, 7.51], [8.728, 2.65, 12.806], [7.485, 3.846, 7.598], [7.4, 5.746, 9.54], [7.238, 3.66, 5.985], [0.405, 1.994, 6.765], [1.724, 3.397, 9.19], [5.93, 4.314, 14.558], [1.698, 5.361, 7.751], [5.778, 8.548, 12.447], [2.68, 9.256, 8.132], [3.737, 3.498, 10.758], [2.988, 9.77, 11.323], [8.303, 4.52, 14.608], [7.784, 0.582, 7.611], [1.443, 4.853, 6.221], [3.001, 4.612, 5.71], [4.515, 2.727, 13.079], [8.394, 4.509, 5.206], [8.338, 4.94, 8.456], [3.43, 1.327, 7.405], [1.965, 6.646, 8.69], [0.536, 7.417, 8.748], [6.802, 0.383, 10.96], [4.382, 4.26, 8.008], [9.541, 4.276, 9.387], [0.031, 8.687, 7.877], [7.431, 8.528, 7.453], [2.631, 9.592, 9.749], [4.23, 8.834, 11.892], [9.666, 7.251, 16.334], [0.649, 3.451, 6.128], [0.347, 5.81, 5.418], [6.838, 9.849, 9.697], [4.195, 2.248, 6.318], [9.213, 5.822, 5.733], [9.158, 5.789, 7.36], [4.313, 2.085, 11.626], [9.852, 1.128, 5.884], [5.039, 5.55, 10.752], [8.558, 4.254, 12.98], [8.248, 0.815, 6.057], [3.086, 7.684, 8.072], [8.273, 8.459, 6.038], [10.147, 2.132, 8.16], [3.468, 5.254, 11.334], [3.357, 3.44, 9.109], [3.798, 1.894, 8.877], [9.446, 1.585, 11.807], [3.286, 0.847, 11.638], [6.559, 7.408, 11.596], [9.226, 1.147, 22.528], [5.303, 9.984, 23.229], [7.74, 0.965, 18.108], [4.029, 2.841, 24.426], [5.502, 6.304, 22.916], [10.403, 4.559, 18.754], [9.55, 8.104, 22.068], [4.211, 4.548, 20.275], [2.304, 4.284, 19.784], [5.315, 0.643, 18.766], [6.746, 9.268, 16.275], [2.922, 7.867, 24.173], [9.981, 4.937, 12.586], [1.134, 4.517, 22.733], [5.396, 2.771, 22.886], [7.856, 1.104, 24.064], [0.465, 6.513, 22.716], [2.407, 10.273, 17.29], [4.888, 2.613, 20.62], [4.067, 0.691, 20.365], [2.682, 4.52, 24.036], [3.483, 9.822, 24.621], [8.985, 3.971, 22.268], [7.294, 7.124, 21.859], [0.064, 2.715, 22.993], [1.24, 10.239, 18.83], [6.102, 8.253, 23.718], [6.951, 6.092, 24.413], [3.889, 4.424, 22.39], [6.417, 4.49, 22.509], [5.099, 6.212, 20.925], [8.816, 9.625, 24.026], [1.228, 8.462, 23.263], [1.403, 6.058, 19.107], [2.071, 3.122, 17.108], [6.764, 9.714, 18.338], [8.968, 4.39, 20.24], [8.077, 7.726, 23.588], [1.612, 6.483, 17.2], [9.225, 2.774, 24.546], [5.656, 8.124, 19.034], [1.551, 2.85, 24.598], [1.653, 6.276, 24.477], [1.206, 0.858, 23.058], [2.828, 9.474, 19.858], [8.498, 7.525, 20.297], [10.328, 2.666, 20.634], [5.572, 4.394, 18.718], [10.314, 9.954, 22.464], [3.956, 7.894, 22.514], [10.485, 10.205, 20.518], [6.265, 2.479, 18.263], [6.24, 0.161, 24.804], [5.772, 6.338, 18.091], [5.071, 9.632, 21.141], [2.293, 1.417, 19.638], [10.407, 1.31, 18.43], [3.949, 7.88, 20.423], [1.081, 2.89, 18.916], [9.985, 6.024, 20.912], [7.988, 4.418, 23.911], [7.688, 5.866, 19.453], [6.52, 1.043, 22.499], [2.065, 6.951, 20.819], [7.961, 9.674, 20.043], [6.75, 2.857, 24.394], [9.381, 6.15, 23.924], [3.906, 1.045, 22.55], [4.107, 6.132, 24.435], [2.707, 10.168, 15.432], [2.782, 1.24, 24.197], [6.947, 5.62, 16.469], [1.018, 7.0, 15.39], [10.259, 9.425, 17.463], [0.96, 4.481, 13.034], [1.233, 5.41, 14.232], [1.157, 0.133, 14.215], [2.386, 8.258, 15.022], [3.088, 1.674, 15.288], [5.944, 8.091, 14.036], [7.713, 2.82, 19.763], [9.605, 8.066, 17.599], [9.978, 0.176, 12.456], [5.069, 7.441, 16.336], [6.542, 9.972, 12.275], [10.427, 8.464, 13.719], [1.606, 9.37, 12.093], [7.17, 3.153, 16.469], [8.937, 1.079, 19.834], [3.516, 4.06, 15.288], [7.09, 4.398, 15.6], [3.782, 6.305, 18.86], [10.283, 7.482, 18.9], [8.136, 8.069, 18.099], [3.287, 2.814, 16.247], [4.64, 9.764, 15.199], [5.595, 8.609, 15.504], [0.508, 9.731, 13.185], [4.527, 2.603, 17.095]]}, "structure_after_r2SCAN": {"cell_angstrom": [10.5, 10.5, 30.0], "elements": "O O O Si O O O Si Si Si O O O O Si O O O O O O O O O O Si Si O O O Si Si O Si O O Si O O O Si Si Si O Si O O Si O O O O O O O O Si O Si O O Si Si O Si O Si Si O Si O O O Hf O O Hf O O Hf O O O Hf O O Hf Hf Hf O O Hf Hf O O O Hf Hf O O O O O O O Hf O Hf Hf Hf O O O O O O O Hf O O Hf O O Hf O Hf O O O Hf Hf O Hf O O O O O O O O Hf Hf O Zr O P O O O O O O P O O O O O O Zr O P O O O P O P P O", "tags": "100111011010110110000010100110101110001000001010011100100010110000110111221221111112122221112211212222122111121212221111221121111111212112222121111111111111111111111111111", "positions_angstrom": [[8.306, 1.164, 10.751], [8.244, 7.063, 5.196], [1.873, 1.411, 7.015], [4.498, 4.388, 13.798], [0.778, 3.115, 13.399], [2.644, 6.111, 10.049], [1.326, 9.439, 7.284], [6.544, 6.009, 10.85], [0.136, 3.086, 9.391], [7.905, 9.722, 8.492], [5.788, 1.749, 10.838], [9.821, 8.393, 6.474], [7.318, 5.059, 11.951], [1.896, 4.734, 11.803], [4.308, 3.884, 6.405], [0.078, 2.332, 10.805], [3.994, 5.543, 12.805], [9.495, 9.501, 8.821], [7.973, 9.884, 5.281], [5.726, 4.216, 5.681], [7.394, 2.097, 5.548], [3.8, 10.243, 7.51], [8.595, 2.801, 12.66], [7.485, 3.846, 7.598], [7.393, 5.813, 9.451], [7.238, 3.66, 5.985], [0.405, 1.994, 6.765], [1.74, 3.412, 9.147], [5.877, 4.868, 14.474], [1.698, 5.361, 7.751], [5.807, 8.694, 12.3], [2.68, 9.256, 8.132], [3.801, 3.574, 10.686], [3.031, 9.936, 11.278], [8.285, 4.749, 14.44], [7.784, 0.582, 7.611], [1.443, 4.853, 6.221], [3.001, 4.612, 5.71], [4.706, 2.987, 12.975], [8.394, 4.509, 5.206], [8.338, 4.94, 8.456], [3.43, 1.327, 7.405], [1.965, 6.646, 8.69], [0.536, 7.417, 8.748], [6.856, 0.516, 10.866], [4.382, 4.26, 8.008], [9.54, 4.286, 9.372], [0.031, 8.687, 7.877], [7.431, 8.528, 7.453], [2.644, 9.677, 9.722], [4.246, 8.966, 11.804], [9.753, 7.812, 16.057], [0.649, 3.451, 6.128], [0.347, 5.81, 5.418], [6.823, 9.917, 9.661], [4.195, 2.248, 6.318], [9.213, 5.822, 5.733], [9.158, 5.789, 7.36], [4.446, 2.237, 11.579], [9.852, 1.128, 5.884], [5.0, 5.646, 10.601], [8.516, 4.412, 12.83], [8.248, 0.815, 6.057], [3.086, 7.684, 8.072], [8.273, 8.459, 6.038], [10.147, 2.132, 8.16], [3.453, 5.312, 11.259], [3.366, 3.432, 9.081], [3.798, 1.894, 8.877], [9.435, 1.73, 11.773], [3.423, 0.996, 11.615], [6.531, 7.548, 11.412], [9.269, 1.735, 22.17], [5.346, 10.572, 22.871], [7.637, 1.536, 17.902], [4.072, 3.429, 24.068], [5.545, 6.892, 22.558], [10.356, 5.105, 18.402], [9.599, 8.686, 21.721], [4.152, 5.164, 19.934], [2.26, 4.786, 19.427], [5.231, 1.084, 18.433], [6.796, 9.683, 15.977], [2.965, 8.455, 23.815], [9.955, 5.023, 12.368], [1.177, 5.105, 22.375], [5.439, 3.359, 22.528], [7.899, 1.692, 23.706], [0.508, 7.101, 22.358], [2.332, 9.988, 17.116], [4.887, 3.16, 20.164], [3.996, 1.214, 20.032], [2.725, 5.108, 23.678], [3.526, 10.41, 24.263], [9.044, 4.578, 21.925], [7.348, 7.698, 21.503], [0.107, 3.303, 22.635], [1.17, 10.73, 18.508], [6.144, 8.84, 23.36], [6.994, 6.68, 24.055], [3.931, 5.012, 22.032], [6.46, 5.078, 22.151], [5.144, 6.8, 20.556], [8.859, 10.213, 23.668], [1.271, 9.05, 22.905], [1.381, 6.587, 18.832], [1.856, 3.485, 16.69], [6.769, 10.235, 18.036], [8.975, 4.95, 19.91], [8.12, 8.314, 23.23], [1.602, 6.772, 16.889], [9.268, 3.362, 24.188], [5.621, 8.694, 18.71], [1.594, 3.438, 24.24], [1.696, 6.863, 24.119], [1.249, 1.446, 22.7], [2.696, 10.06, 19.756], [8.558, 8.107, 19.98], [10.352, 3.228, 20.312], [5.55, 4.983, 18.428], [10.356, 10.542, 22.106], [3.999, 8.482, 22.156], [10.463, 10.762, 20.173], [6.124, 2.986, 18.165], [6.283, 0.749, 24.446], [5.945, 6.855, 17.902], [5.079, 10.216, 20.781], [2.299, 1.901, 19.046], [10.33, 1.847, 18.125], [3.908, 8.45, 20.087], [1.016, 3.424, 18.548], [10.033, 6.614, 20.503], [8.031, 5.006, 23.553], [7.702, 6.43, 19.153], [6.562, 1.631, 22.141], [2.062, 7.44, 20.596], [7.971, 10.201, 19.728], [6.793, 3.444, 24.036], [9.424, 6.738, 23.566], [3.949, 1.633, 22.192], [4.15, 6.72, 24.077], [2.765, 10.269, 15.301], [2.824, 1.828, 23.839], [7.14, 6.071, 16.283], [1.03, 7.242, 15.099], [10.044, 10.122, 17.093], [0.879, 4.514, 12.954], [1.168, 5.563, 14.029], [1.132, 0.286, 14.215], [2.455, 8.429, 14.641], [3.154, 1.792, 15.354], [6.069, 8.259, 13.866], [7.698, 3.399, 19.526], [9.623, 8.689, 17.264], [9.935, 0.355, 12.48], [5.161, 7.804, 16.142], [6.554, 10.132, 12.178], [10.443, 8.618, 13.536], [1.611, 9.672, 12.017], [7.017, 3.58, 16.32], [8.906, 1.647, 19.544], [3.433, 4.216, 14.98], [7.09, 4.815, 15.459], [3.687, 6.876, 18.625], [10.444, 8.239, 18.549], [8.166, 8.546, 17.813], [3.19, 3.112, 16.075], [4.688, 10.001, 14.838], [5.684, 8.921, 15.256], [0.516, 9.933, 13.129], [4.326, 3.18, 17.064]]}, "run_times": ["melt and quench of 2 cells with the learned potential PET-MAD, 64 runs (171 atoms): 2,041 to 5,690 s each on 4 vCPUs (AMD EPYC, Intel Xeon).", "r²SCAN relaxation, 128 runs (171 atoms): 149 to 889 s each on 16 vCPUs (AMD EPYC, Intel Xeon).", "HSE06 single point, 4 runs (171 atoms): 454 to 640 s each on 16 vCPUs (AMD EPYC, Intel Xeon)."]}